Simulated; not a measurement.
{"material": "amorphous In₉₂W₈ oxide", "nominal_atomic_percent": {"In": 35.11, "O": 61.83, "W": 3.05}, "how_its_cells_were_made": "The learned potential PET-MAD-S 1.6 cooled 6 melts of about 100 atoms (starting temperature 3000 to 3500 K) at 66 to 76 K/ps, with its pressure corrected to DFT's, to 45% of their starting temperature, and then to 300 K in a few ps. VASP, in r²SCAN+rVV10 without spin, then relaxed each glass's atoms and volume at 0 K. Springs kept the hot anions from pairing. So fast a quench leaves more disorder than a real glass has, and the composition may really crystallise or unmix.", "cells": 6, "density": {"method": "The volume that VASP's r²SCAN+rVV10 gave after the learned potential's quench.", "known_error": "It was 4% from the measured density (root mean square) in 45 oxide glasses and dense films.", "g_per_cm3": 7.02}, "thermal_conductivity": {"method": "Calculated by the harmonic theory of Allen and Feldman, in r²SCAN+rVV10 without spin, by our plane-wave PAW DFT code. That relaxed each cell's atoms again at its volume, to 0.003 eV/Å, and found its force constants by perturbation theory, at 500 eV and Γ. They were interpolated to 4×4×4 wavevectors, with the long-ranged forces of the Born charges. A mode's diffusivity sums its couplings to the others by the heat flux, and we gave that sum's delta function a Gaussian's standard deviation of 0.94 to 1 meV, which is four spacings of the lower half of the modes. The modes have Bose–Einstein statistics, and the structure is frozen at every temperature. Anharmonicity, the long free paths of sound waves, any electrons' heat and a film's interfaces are left out.", "known_error": "It usually reads low, and it failed its check on films. For about 55 bulk oxide glasses at room temperature, it gave a median 0.8 of the measured value, and 0.65 to 1.1 for eight in ten. About a quarter of those were measured as diffusivities, which we multiplied by our own heat capacities. For 19 oxide and nitride films the median was 0.8 too, but that range was 0.5 to 1.6, and it predicted the changes between one laboratory's films no better than assuming none. In–Zn and In–Ga–Zn oxides read 0.45 to 0.75, and no oxide of Hf or Zr could be checked. Other temperatures are nearly unchecked, and the cold values can be much lower still, as Si₃N₄'s was at 100 K.", "numerical_tests": "In tests on three to fourteen oxide cells each, other k-points, a higher cutoff or HSE06 moved the value at 300 K by under 2%. Twice the atoms moved Al₂O₃'s by 2%, and SiO₂'s by −1 ± 8%. VASP's force constants, with our own sum, agreed within 3% in two cells.", "cautions": ["Some of these results are doubtful; see the notes after them."], "at_300_k_w_per_m_k": 0.782, "its_standard_error_over_the_cells": 0.01, "by_cell_at_300_k_w_per_m_k": {"1": 0.776, "2": 0.821, "3": 0.802, "4": 0.782, "5": 0.754, "6": 0.754}, "thermal_diffusivity_at_300_k_mm2_per_s": 0.316, "by_temperature_w_per_m_k": {"100 K": 0.441, "150 K": 0.579, "200 K": 0.673, "250 K": 0.737, "300 K": 0.782, "400 K": 0.835, "500 K": 0.863, "600 K": 0.88}, "notes_on_the_results": {"cautions": ["In cell 2, the Bragg reflections are near or over our limit for a glass, so there may be some crystalline order."]}}, "minimum_thermal_conductivity": {"method": "Cahill and Pohl's formula, for comparison, with the speeds of sound from Voigt's averages of VASP's r²SCAN+rVV10 elastic constants. For those a learned potential proposed how the ions follow a strain.", "known_error": "For about 75 oxides and nitrides, the value at 300 K was a median 1.0 times the measured one, and 0.7 to 1.6 for eight in ten. Such cells' Young's moduli average about a fifth under the measured ones, so the speeds are probably a tenth low.", "longitudinal_and_transverse_speeds_km_per_s": [4.84, 2.39], "at_300_k_w_per_m_k": 0.87, "at_high_temperature_w_per_m_k": 0.96}, "thermodynamics": {"method": "Our harmonic sums over the same r²SCAN+rVV10 modes of our DFT code, at constant volume.", "known_error": "They weren't checked against measurements. They leave out anharmonicity, expansion, the glass transition and the configurational entropy.", "heat_capacity_j_per_g_k": {"100 K": 0.162, "150 K": 0.233, "200 K": 0.286, "250 K": 0.325, "300 K": 0.352, "400 K": 0.387, "500 K": 0.406, "600 K": 0.417}, "vibrational_entropy_at_300_k_j_per_k_and_mole_of_atoms": 22.3, "zero_point_energy_mev_per_atom": 61.5}, "vibrations": {"method": "Our sums over the same harmonic r²SCAN+rVV10 modes and Allen–Feldman diffusivities of our DFT code, with the cells pooled. A participation ratio is 1 where all atoms share a mode's energy equally.", "known_error": "They weren't checked against measurements. In four cells of various glasses, VASP's wavenumbers agreed within about 5 cm⁻¹ (root mean square). So small a cell describes the lowest band poorly, and overstates a localised mode's participation ratio.", "columns": ["per cent of the modes", "their mean diffusivity in mm²/s", "per cent of the conductivity at 300 K", "their mean participation ratio at Γ", "per cent of the infrared intensity at Γ, by the Born charges of every cell"], "by_wavenumber_per_cm": {"0 to 50": [2.1, 0.791, 6.7, 0.19, 0.3], "50 to 100": [10.0, 0.454, 18.0, 0.28, 1.3], "100 to 150": [12.4, 0.403, 19.4, 0.32, 2.9], "150 to 200": [9.8, 0.368, 13.6, 0.36, 4.5], "200 to 250": [8.7, 0.248, 7.8, 0.35, 5.8], "250 to 300": [7.1, 0.206, 5.1, 0.32, 9.7], "300 to 350": [6.7, 0.231, 5.1, 0.28, 11.2], "350 to 400": [7.0, 0.262, 5.7, 0.28, 13.6], "400 to 450": [6.6, 0.281, 5.3, 0.27, 13.8], "450 to 500": [6.5, 0.267, 4.6, 0.27, 10.4], "500 to 550": [6.2, 0.242, 3.6, 0.23, 6.6], "550 to 600": [5.6, 0.207, 2.6, 0.22, 5.7], "600 to 650": [4.8, 0.167, 1.6, 0.15, 3.9], "650 to 700": [3.1, 0.104, 0.6, 0.09, 2.8], "700 to 750": [1.4, 0.109, 0.3, 0.07, 2.2], "750 to 800": [0.7, 0.071, 0.1, 0.04, 2.4], "800 to 850": [0.5, 0.078, 0.0, 0.06, 0.9], "850 to 900": [0.6, 0.029, 0.0, 0.04, 1.2], "900 to 950": [0.3, 0.011, 0.0, 0.02, 0.5], "950 to 1000": [0.1, 0.007, 0.0, 0.02, 0.2]}}, "dielectric_response": {"method": "Perturbation theory in r²SCAN+rVV10 by our DFT code, on a shifted 2×2×2 mesh, with the ions' part from the harmonic modes at Γ. One soft mode can dominate that part in a cell, so these are medians over every cell.", "known_error": "These weren't themselves checked against measurements. In 356 oxide cells both constants were a median 2% above those of a method in VASP, whose static constant erred by about 25% against measured oxides. That one was 1.6 to 1.8 times too high for five of nine films with much La or Zr, and only 0.4 to 0.6 of the four highest measured constants, those of Nb₂O₅, SrTa₂O₆, LaLuO₃ and a bismuth borate.", "electronic_dielectric_constant": 4.54, "static_dielectric_constant": 17.4, "mean_born_charges_e": {"In": 3.33, "O": -2.19, "W": 6.07}}, "run_times": ["r²SCAN+rVV10 relaxation, perturbation theory with a field and Allen–Feldman sums in our DFT code, 6 runs (97 to 102 atoms): 598 to 832 s each on 16 vCPUs (AMD EPYC)."]}